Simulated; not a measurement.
{"formula": "Nb2VW", "space_group": "P4/mmm", "property": "plasma frequency and Fermi velocity", "method": {"name": "r²SCAN", "program": "The DFT code and BoltzTraP2 26.3.1", "known_error": "In our tests on 28 metals, its plasma frequencies missed the measured ones by 13% in the median and were mostly too high, most of all in the magnets Fe and FeSn, at 1.7 and 2.6 times the measured."}, "notes": ["BoltzTraP2 interpolated the bands from 6750 irreducible k-points. The sums over the Fermi surface are at 300 K, without spin–orbit coupling, averaged over magnetic domains. The plasma frequency is Drude's, unscreened. All electrons are taken to have one mean free path λ, which isn't calculated. Correlations that make electrons heavier are left out.", "These are the figures of the magnetic order that is given, and can change much with that order.", "The remaining notes are on the crystal's structure and ground state.", "r²SCAN can give a metal moments that are too large, or that the real one lacks, and can choose the wrong order."], "structure": {"cell": {"a": 4.542, "c": 3.21}, "sites": [["Nb", "2e", 0, 0.5, 0.5], ["V", "1a", 0, 0, 0], ["W", "1c", 0.5, 0.5, 0]], "relaxed_in": "r²SCAN", "starting_structure": "a calculated one from the Alexandria database"}, "values": {"plasma_frequency_eV": 4.39, "rms_fermi_velocity_1e5_m_per_s": 4.07, "resistivity_times_mean_free_path_1e-16_ohm_m2": 12.4, "lowest_plasma_frequency_eV": 4.32, "highest_plasma_frequency_eV": 4.53, "resistivity_times_mean_free_path_along_best_axis_1e-16_ohm_m2": 12.2, "resistivity_times_mean_free_path_along_worst_axis_1e-16_ohm_m2": 12.6}, "ground_state": {"method": "r²SCAN", "program": "dft", "energy_above_hull_meV_per_atom": 58, "magnetic_order": "antiferromagnetic"}, "notes_on_the_results": {"notes": ["The plasma frequency is 4.32 eV in the ab plane and 4.53 along c, with a root mean square of 4.39. On their own k-mesh, these sums have 0.74 states per eV and atom at the Fermi level.", "The resistivity times λ is 12.6 × 10⁻¹⁶ Ω m² in the ab plane and 12.2 along c, with a harmonic mean of 12.4."]}, "run_times": {"this_property": ["r²SCAN single point with band energies, 33 runs (16 atoms, 864 k-points, spin-polarised): from 54 s (bands at 387 k-points) to 4.3 min (bands at 336 k-points) on 16 vCPUs, summing to 78 min.", "BoltzTraP2, band interpolation and Boltzmann transport, 5 runs (16 atoms, 26 bands): from 4 s (54 irreducible k-points) to 38 s (2,321 irreducible k-points) on 4 vCPUs (Intel Xeon), summing to 66 s.", "BoltzTraP2, band interpolation and Boltzmann transport (16 atoms, 26 bands, 6,750 irreducible k-points): 3.0 min on 32 vCPUs (AMD EPYC).", "Together these used 22 vCPU-hours."]}}